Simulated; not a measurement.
{"material": "amorphous Ta₅₀La₃₁Hf₁₉ oxide", "nominal_atomic_percent": {"Hf": 6.14, "La": 10.02, "O": 67.69, "Ta": 16.16}, "how_its_cells_were_made": "The learned potential PET-MAD-S 1.6 cooled 6 melts of about 99 atoms (starting temperature 4200 to 4500 K) at 93 to 99 K/ps, with its pressure corrected to DFT's, to 45% of their starting temperature, and then to 300 K in a few ps. VASP, in r²SCAN+rVV10 without spin, then relaxed each glass's atoms and volume at 0 K. Springs kept the hot anions from pairing. So fast a quench leaves more disorder than a real glass has, and the composition may really crystallise or unmix.", "cell": "Number 1 of 6. One cell's values scatter about the glass's.", "atoms_in_the_cell": {"Hf": 6, "La": 10, "O": 67, "Ta": 16}, "structure": {"method": "A learned potential's quench, last relaxed in r²SCAN+rVV10 by our DFT code.", "cubic_cell_side_angstrom": 11.201, "positions_angstrom": {"Hf": [[7.88, 5.16, 1.62], [8.36, 2.84, 7.39], [10.87, 5.05, 3.21], [4.52, 0.65, 4.29], [3.14, 4.28, 3.14], [6.14, 4.91, 9.64]], "La": [[4.65, 7.03, 7.25], [5.94, 8.61, 4.1], [3.31, 9.73, 9.8], [8.13, 8.05, 8.1], [6.08, 11.06, 7.42], [0.68, 2.18, 8.54], [10.41, 8.07, 4.53], [9.99, 2.36, 1.04], [0.61, 1.81, 4.41], [2.03, 7.99, 2.11]], "O": [[8.92, 6.18, 3.55], [7.56, 3.0, 1.53], [7.83, 1.59, 5.56], [3.73, 1.93, 0.88], [2.15, 7.35, 6.41], [2.73, 5.54, 1.51], [4.51, 4.01, 4.75], [3.35, 0.13, 2.73], [0.02, 8.54, 0.78], [1.64, 3.37, 6.0], [6.36, 10.84, 4.74], [6.48, 9.35, 1.77], [4.39, 7.86, 2.51], [5.09, 5.82, 0.17], [0.9, 5.08, 7.93], [3.4, 7.68, 0.02], [5.47, 3.03, 10.59], [3.42, 4.95, 6.78], [1.54, 8.92, 4.27], [4.7, 1.47, 6.16], [0.2, 6.85, 2.85], [11.13, 5.53, 5.23], [10.1, 1.51, 10.19], [9.82, 4.74, 1.48], [8.41, 0.94, 3.12], [3.87, 10.01, 5.04], [4.7, 0.54, 9.31], [9.67, 3.13, 3.64], [9.75, 3.89, 8.33], [8.78, 10.33, 6.54], [0.18, 9.08, 6.55], [4.86, 4.0, 2.04], [2.87, 3.85, 10.44], [6.76, 3.59, 8.18], [0.11, 3.71, 10.48], [5.91, 1.84, 3.25], [8.61, 11.07, 0.3], [8.81, 6.93, 6.12], [2.46, 5.7, 4.31], [7.14, 4.45, 3.5], [5.59, 8.91, 10.67], [2.29, 10.06, 0.71], [2.21, 1.04, 10.34], [10.55, 1.67, 6.58], [0.68, 1.12, 1.95], [1.47, 0.01, 6.2], [8.19, 1.07, 8.34], [6.63, 6.43, 8.45], [3.47, 9.27, 7.51], [5.89, 0.63, 0.66], [1.14, 3.7, 2.95], [3.02, 2.14, 4.31], [9.68, 9.25, 9.66], [8.3, 9.17, 3.97], [4.13, 5.81, 9.17], [7.34, 10.23, 9.47], [1.24, 8.94, 9.32], [3.21, 2.56, 8.15], [6.89, 6.88, 1.73], [10.35, 10.94, 4.62], [6.25, 8.84, 6.92], [9.86, 6.68, 9.52], [6.16, 6.52, 5.19], [1.13, 6.32, 10.34], [10.86, 11.12, 8.5], [8.14, 3.99, 5.69], [7.65, 5.02, 10.86]], "Ta": [[11.15, 8.1, 10.25], [5.66, 2.52, 1.35], [7.81, 2.69, 3.93], [2.23, 9.41, 5.98], [6.82, 10.34, 0.24], [3.58, 3.1, 6.08], [9.17, 11.17, 9.6], [1.67, 5.55, 6.09], [10.9, 5.09, 9.34], [10.68, 10.86, 6.64], [5.31, 7.59, 0.9], [3.02, 5.69, 10.79], [7.83, 5.74, 5.04], [2.32, 0.6, 1.24], [8.34, 10.93, 4.58], [3.8, 2.13, 9.91]]}}, "density": {"method": "The volume that VASP's r²SCAN+rVV10 gave after the learned potential's quench.", "known_error": "It was 4% from the measured density (root mean square) in 45 oxide glasses and dense films.", "g_per_cm3": 7.59}, "thermal_conductivity": {"method": "Calculated by the harmonic theory of Allen and Feldman, in r²SCAN+rVV10 without spin, by our plane-wave PAW DFT code. That relaxed the cell's atoms again at its volume, to 0.003 eV/Å, and found its force constants by perturbation theory, at 500 eV and Γ. They were interpolated to 4×4×4 wavevectors, with the long-ranged forces of the Born charges. A mode's diffusivity sums its couplings to the others by the heat flux, and we gave that sum's delta function a Gaussian's standard deviation of 1 meV, which is four spacings of the lower half of the modes. The modes have Bose–Einstein statistics, and the structure is frozen at every temperature. Anharmonicity, the long free paths of sound waves, any electrons' heat and a film's interfaces are left out.", "known_error": "It usually reads low, and it failed its check on films. For about 55 bulk oxide glasses at room temperature, it gave a median 0.8 of the measured value, and 0.65 to 1.1 for eight in ten. About a quarter of those were measured as diffusivities, which we multiplied by our own heat capacities. For 19 oxide and nitride films the median was 0.8 too, but that range was 0.5 to 1.6, and it predicted the changes between one laboratory's films no better than assuming none. In–Zn and In–Ga–Zn oxides read 0.45 to 0.75, and no oxide of Hf or Zr could be checked. Other temperatures are nearly unchecked, and the cold values can be much lower still, as Si₃N₄'s was at 100 K.", "at_300_k_w_per_m_k": 0.719, "along_x_y_and_z_at_300_k_w_per_m_k": [0.673, 0.792, 0.691], "by_temperature_w_per_m_k": {"100 K": 0.388, "150 K": 0.513, "200 K": 0.604, "250 K": 0.671, "300 K": 0.719, "400 K": 0.78, "500 K": 0.814, "600 K": 0.835}}, "dielectric_response": {"method": "Perturbation theory in r²SCAN+rVV10 by our DFT code, on a shifted 2×2×2 mesh, with the ions' part from the harmonic modes at Γ. One soft mode can dominate that part in a cell.", "known_error": "These weren't themselves checked against measurements. In 356 oxide cells both constants were a median 2% above those of a method in VASP, whose static constant erred by about 25% against measured oxides. That one was 1.6 to 1.8 times too high for five of nine films with much La or Zr, and only 0.4 to 0.6 of the four highest measured constants, those of Nb₂O₅, SrTa₂O₆, LaLuO₃ and a bismuth borate.", "electronic_dielectric_constant": 4.22, "static_dielectric_constant": 20.9, "mean_born_charges_e": {"Hf": 5.1, "La": 4.36, "O": -2.45, "Ta": 5.64}}, "run_times": ["r²SCAN+rVV10 relaxation, perturbation theory with a field and Allen–Feldman sums in our DFT code (99 atoms): 690 s on 16 vCPUs (AMD EPYC)."]}